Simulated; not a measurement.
{"step": "RuCp2* → Ru(cyclo[CCHCHCHCH])(Cp)* + H*", "covered_by": "Ru*, 36 in the cell, or 22.3 a nm²", "abbreviations": {"Cp": "cyclopentadienyl, C5H5"}, "face": "RuAl(100)", "about": "Part of a network of reactions for the thermal atomic layer deposition of RuAl on itself. The slab was cut from the crystal at rev-vdW-DF2's lattice (a = 2.993 Å), and is 8.8 Å thick, with its lowest 57% of atoms held and Al outermost. In rev-vdW-DF2 it had the lowest surface energy of 8 endings of 5 low-index faces that aren't polar, each in its smallest cell, at chemical potentials midway between those of the film's equilibria with its two neighbouring solids. In rev-vdW-DF2's tests of this slab with Cl, CO and an adatom, a finer k-mesh than the energies' moved an energy of adsorption by up to 0.02 eV (0.9%), a wider cell (where the site was the same) by 0.02 eV (0.9%), and more held layers by 0.02 eV (1.2%), where the percentages are of those energies' mean size.", "method": "Plane-wave PAW DFT in our DFT code. rev-vdW-DF2 made the structures and vibrations, from starts that learned potentials proposed, and r²SCAN+rVV10, optB88-vdW and RPBE are single points on those structures. optB88-vdW is close kin to rev-vdW-DF2, so their agreement shows little. RPBE has no dispersion, so it binds large fragments too weakly, to the slab and to each other. A star marks what is adsorbed. Energies are electronic, with no zero-point energy unless they say so. PET-MAD ran with D3 dispersion. The slab is Al72Ru54, with its lowest 72 atoms held, in a cell of 1.61 nm² by 30 Å, with a dipole correction. Its k-mesh is 2×2 shifted for structures and 3×3 for energies, which are extrapolated from a Gaussian smearing of 0.2 eV. Each energy had a search for lower electronic states. rev-vdW-DF2's also tested for a magnet, and the other methods have spin only where it found one. In a bond or a structure the slab's atoms are marked (s) and the layer's (l), and z is from the slab's highest atom under the layer alone. Atoms count as bonded within 1.22 times the sum of their covalent radii plus 0.1 Å, and hollows of different stacking aren't told apart. Wavenumbers are with the slab held still, so by the reduced mass the stretch of a bond to one of its atoms is too low, by up to about half where that atom is much the lighter. The layer is held still too, so the stretch of a heavy atom's bond to one of its light atoms can be several times too low. The layer serves as the surface. Its atoms stay near their places in the lowest arrangement found in which all touch the slab, and none of the slab's moves by over about 1.8 Å. Each energy is taken against that layer alone. Whatever the equation names is added to the whole layer. Whether such a layer would form, or last at a process's temperature, isn't tested here. Each reactant and product is at its lowest found, in a cell of its own with the whole layer.", "the_layer_alone_in_rev-vdW-DF2": {"copies_by_their_bonds": {"Ru to 4 Al and 1 Ru": 18, "Ru to 1 Al": 10, "no bond to the slab": 8}, "contacts_of_bonding_length_between_copies": {"Ru–Ru": 124}}, "search": "The learned potential PET-MAD began 18 scans and 40 guesses with the bonds half made, and refined the lowest. Another search began from a low pose of RuCp2* that DFT had relaxed. DFT tried only the lowest few paths, and a lower one may exist. Moves between sites are taken to be faster than the step.", "known_errors": ["Against 15 barriers of small molecules on Ru, Rh, Ir and NiAl, derived from measurements (three are those of functionals that match molecular beams, one of them RPBE), the mean absolute error was 0.41 eV (46% of the mean size) in rev-vdW-DF2, 0.50 (55%) in r²SCAN+rVV10, 0.35 (39%) in optB88-vdW and 0.16 (18%) in RPBE. On average rev-vdW-DF2 put the 7 from the gas 0.56 eV (77%) too low, the 5 splittings on the surface 0.29 eV (31%) too low and the 3 recombinations 0.28 eV (22%) too high. In rev-vdW-DF2, 29 differences between them of over 0.2 eV (0.87 on average) were 58% off, and 86% had the right sign. So rev-vdW-DF2 missed our pass mark (0.2 eV and 25%, with differences under 50% off and 85% right in sign). RPBE met it. Trends between faces are barely tested. No measured case had a halogen, a precursor or a large ligand, or was on Mo or a silicide.", "In all 26 whole reactions that were checked against tabulated enthalpies (of metal halides, carbonyls and RuO₄), all four methods put the way from the gaseous precursor to the film too far uphill, by a mean 1.6 to 1.9 eV a molecule (47% to 57% of the mean size). Their spread doesn't show this error, and how it's shared among the steps is unknown.", "That check is of clean faces. Among spectators only two values were checked, water's binding among O on Ru and CO's barrier to burning among O on Rh (with 0.44 of a layer, against the measured 0.5), and the mean absolute error was 0.18 eV (20% of the mean size) in rev-vdW-DF2, 0.33 (37%) in r²SCAN+rVV10, 0.18 (21%) in optB88-vdW and 0.27 (30%) in RPBE. These are too few for a pass.", "A lower arrangement may exist. A fragment that is no step's reactant has seldom had such a start.", "Of 161 random states and tops on covered faces, a search twice as long from another seed found one lower by over 0.1 eV for 29 (18%), by 1.12 eV at most, and only a higher one for 25. It found one for 1 of the 2 that had none.", "In 14 random cases with no spin in the narrower cells, VASP's r²SCAN+rVV10 gave the saddles' heights over their two ends within 0.008 eV of this program's on average (1.0% of their mean size), and 0.04 eV at worst."], "outcome": "The top is a saddle that was converged on DFT's forces, with a negative curvature along its mode. DFT relaxations from its two sides gave the structures before and after it. Those could stop at 0.05 eV/Å, so either may be a shelf and no true minimum.", "top_above_the_reactants_eV": {"covered": {"rev-vdW-DF2": 1.03, "r²SCAN+rVV10": 1.04, "optB88-vdW": 1.08, "RPBE": 1.07, "range": "0.05 eV, 5% of their mean size (0.05 eV without RPBE)"}, "clean": {"rev-vdW-DF2": 0.97, "r²SCAN+rVV10": 1.03, "optB88-vdW": 0.99, "RPBE": 1.3}}, "top_above_the_free_molecule_eV": {"covered": {"rev-vdW-DF2": -4.82, "r²SCAN+rVV10": -4.8, "optB88-vdW": -4.53, "RPBE": -2.05, "range": "2.77 eV, 68% of their mean size (0.29 eV without RPBE)", "signs": "agree"}, "clean": {"rev-vdW-DF2": 0.43, "r²SCAN+rVV10": 0.44, "optB88-vdW": 0.36, "RPBE": 1.46}}, "rise_of_the_top_from_the_clean_face_eV": {"rev-vdW-DF2": -5.24, "r²SCAN+rVV10": -5.24, "optB88-vdW": -4.89, "RPBE": -3.52, "range": "1.72 eV, 36% of their mean size (0.35 eV without RPBE)", "signs": "agree"}, "rates": {"about": "By transition-state theory, at kT/h over the highest in free energy of the top and the two sides, with no tunnelling, diffusion or count of equivalent paths. Where two fragments meet, a constant is per site, and is to be multiplied by both coverages. The adsorbate's atoms vibrate harmonically on a rigid slab, with imaginary modes and those under 50 cm⁻¹ raised to that, which understates the entropy of what is loosely bound. They leave out the layer's own vibrations and the entropy of its arrangements. The products apart have no energy here, so no rise to them is counted.", "°C": [200, 300, 400], "forward": {"rev-vdW-DF2_zero_point_change_to_the_top_eV": -0.16, "rev-vdW-DF2_prefactor_over_the_top_at_300_°C_per_s": "1.1e+13", "log10_rate_constant_per_s": {"rev-vdW-DF2": [3.6, 5.3, 6.5], "r²SCAN+rVV10": [3.5, 5.2, 6.5], "optB88-vdW": [3.1, 4.9, 6.2], "RPBE": [3.2, 5.0, 6.3], "range": [0.5, 0.4, 0.3], "range_without_RPBE": [0.5, 0.4, 0.3]}}, "from_the_gas": {"about": "Of an ideal gas that is trapped at every collision, and then either leaves or takes this step, on 15 sites a nm².", "collisions_per_site_and_s_at_10_Pa": [5300.0, 4800.0, 4500.0], "log10_chance_per_collision": {"rev-vdW-DF2": [0.0, 0.0, 0.0], "r²SCAN+rVV10": [0.0, 0.0, 0.0], "optB88-vdW": [0.0, 0.0, 0.0], "RPBE": [0.0, 0.0, 0.0], "range": [0.0, 0.0, 0.0], "range_without_RPBE": [0.0, 0.0, 0.0]}}}, "in_rev-vdW-DF2": {"apart": {"RuCp2*": "Ru to 5 Ru; C to 1 Ru (×9)"}, "along_the_path": {"before": {"eV_against_the_top_on_the_structures_mesh": -0.84, "parting_C4–H5_Å": 1.1, "bonded": "Ru to 5 Ru; C to 1 Ru (×8)"}, "top": {"eV_against_the_top_on_the_structures_mesh": 0.0, "parting_C4–H5_Å": 1.58, "bonded": "Ru to 5 Ru; C to 1 Ru (×6); C to 2 Ru (×2); H to 1 Ru"}, "after": {"eV_against_the_top_on_the_structures_mesh": -0.68, "parting_C4–H5_Å": 2.62, "bonded": "Ru to 5 Ru; C to 1 Ru (×6); C to 2 Ru (×2); H to 2 Ru"}}, "at_the_top": {"bonds_to_the_slab_Å": {"Ru1–Ru(l)": [2.37, 2.47, 2.64, 2.74, 2.9], "C2–Ru(l)": [2.25], "C4–Ru(l)": [1.99, 2.47], "H5–Ru(l)": [1.71], "C6–Ru(l)": [2.2], "C12–Ru(l)": [2.36, 2.52], "C14–Ru(l)": [2.22], "C16–Ru(l)": [2.15], "C18–Ru(l)": [2.14], "C20–Ru(l)": [2.15]}, "own_bonds_Å": {"C2–C4": 1.44, "C4–C6": 1.48, "Ru1–C8": 2.31, "C6–C8": 1.5, "Ru1–C10": 2.18, "C2–C10": 1.47, "C8–C10": 1.43, "Ru1–C14": 2.48, "C12–C14": 1.46, "C14–C16": 1.49, "C16–C18": 1.5, "C12–C20": 1.46, "C18–C20": 1.49}, "bader_charge_e": -0.9, "bader_charges_e": {"Ru1": 0.2, "C2": -0.13, "C4": -0.2, "C6": -0.16, "C8": -0.1, "C10": -0.14, "C12": -0.14, "C14": -0.19, "C16": -0.13, "C18": -0.14, "C20": -0.14}, "work_function_eV": {"the_layer_alone": 5.03, "with_it": 4.15}, "moment_of_the_cell_μB": {"the_layer_alone": 4.89, "with_it": 2.06}, "wavenumbers_cm-1": "993i 102 119 124 133 135 162 176 188 210 264 297 344 381 385 418 451 524 552 574 582 705 728 738 742 753 754 768 773 777 792 858 875 879 882 898 927 940 944 991 995 1015 1019 1109 1175 1186 1198 1227 1253 1272 1278 1296 1333 1655 2823 2902 2984 2999 3036 3056 3087 3089 3103", "structure_Å": "Ru1 0.00 0.00 4.27; C2 2.60 -0.01 5.38; H3 3.23 -0.86 5.65; C4 3.06 1.21 4.78; H5 4.56 1.71 4.72; C6 2.10 2.31 5.00; H7 2.49 3.15 5.61; C8 0.93 1.62 5.62; H9 0.13 2.19 6.10; C10 1.29 0.29 6.00; H11 0.89 -0.26 6.85; C12 -3.12 -1.79 5.19; H13 -3.86 -1.09 5.57; C14 -1.69 -1.53 5.24; H15 -1.34 -0.71 5.91; C16 -0.98 -2.84 5.17; H17 -0.08 -2.99 5.79; C18 -2.02 -3.91 5.13; H19 -1.87 -4.80 5.75; C20 -3.35 -3.23 5.16; H21 -4.20 -3.68 5.68; Ru(l) -0.08 -0.62 1.60; Ru(l) 2.18 -0.49 3.22; Ru(l) -0.28 1.77 2.72; Ru(l) -2.24 -0.91 3.19; Ru(l) -0.21 -2.67 3.16; Ru(l) 4.11 1.41 3.10; Ru(l) 2.25 3.41 3.10; Ru(l) -4.00 -2.94 3.13; Ru(l) -1.95 -4.67 3.13"}}, "notes": ["RuCp2* is bound differently on the clean face (no bond to the slab), so the two faces' values are of unlike states.", "The two faces' tops are bound in unlike ways, so their difference includes a change of path."], "doubts": ["Some of these results are doubtful; see the notes after them."], "notes_on_the_results": {"doubts": ["RuCp2* has a moment in r²SCAN+rVV10 that differs from rev-vdW-DF2's by over 2 μB, so that energy may include the slab's own magnetism.", "RuCp2* has a ring that lies on the surface, and holds its Ru by only one carbon, so it's well on the way to splitting.", "On PET-MAD 23 of 112 starts of RuCp2* broke up, so it may split as it lands. Its state is only the lowest that stayed whole.", "The top has a moment in r²SCAN+rVV10 that differs from rev-vdW-DF2's by over 2 μB, so that energy may include the slab's own magnetism.", "The top had the program's warning on its electronic state: changed order, unconfirmed state.", "The layer alone has a moment in r²SCAN+rVV10 and RPBE that differs from rev-vdW-DF2's by over 2 μB, so that energy may include the slab's own magnetism."]}, "run_times": ["a search for a fragment's layers with the learned potential PET-MAD (164 atoms): 3,886 s on 16 vCPUs (AMD EPYC).", "anneals by molecular dynamics, and relaxations with a learned potential, and not DFT (162 atoms): 92 s on one shared H100.", "relaxations with a learned potential, and not DFT (162 atoms): 1 s on one shared H100.", "rev-vdW-DF2 relaxation of a slab in our DFT code, 3 runs (162 atoms): 983 to 1,100 s each on 16 vCPUs (AMD EPYC, Intel Xeon).", "rev-vdW-DF2 single point on a slab in our DFT code, with a search for lower electronic states, 3 runs (162 to 183 atoms): 1,925 to 6,908 s each on 32 vCPUs (Intel Xeon).", "a search for a fragment's poses with the learned potential PET-MAD (183 atoms): 3,531 s on 16 vCPUs (Intel Xeon).", "a search for a step's saddles with the learned potential PET-MAD, 2 runs (183 atoms): 1,455 to 1,980 s each on 16 vCPUs (AMD EPYC).", "rev-vdW-DF2 search for a saddle and its ends in our DFT code, with the learned potential PET-MAD choosing the steps, 2 runs (183 atoms): 6,791 to 8,807 s each on 16 vCPUs (AMD EPYC).", "r²SCAN+rVV10 single point on a slab in our DFT code, with a search for lower electronic states, 2 runs (162 to 183 atoms): 793 to 1,651 s each on 32 vCPUs (AMD EPYC).", "optB88-vdW single point on a slab in our DFT code, with a search for lower electronic states, 2 runs (162 to 183 atoms): 394 to 1,543 s each on 32 vCPUs (AMD EPYC, Intel Xeon).", "RPBE single point on a slab in our DFT code, with a search for lower electronic states, 2 runs (162 to 183 atoms): 288 to 358 s each on 32 vCPUs (AMD EPYC, Intel Xeon).", "rev-vdW-DF2 single point on a slab in our DFT code, with a search for lower electronic states (162 atoms): 804 s on 16 vCPUs (Intel Xeon).", "rev-vdW-DF2 force constants of an adsorbate by finite differences in our DFT code, 4 runs (183 atoms): 3,261 to 5,835 s each on 16 vCPUs (AMD EPYC, Intel Xeon)."]}